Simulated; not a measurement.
{"formula": "ThRu3C", "space_group": "Pm-3m", "property": "plasma frequency and Fermi velocity", "method": {"name": "r²SCAN", "program": "The DFT code and BoltzTraP2 26.3.1", "known_error": "In our tests on 28 metals, its plasma frequencies missed the measured ones by 13% in the median and were mostly too high, most of all in the magnets Fe and FeSn, at 1.7 and 2.6 times the measured."}, "notes": ["BoltzTraP2 interpolated the bands from 110 irreducible k-points. The sums over the Fermi surface are at 300 K, without spin–orbit coupling. The plasma frequency is Drude's, unscreened. All electrons are taken to have one mean free path λ, which isn't calculated. Correlations that make electrons heavier are left out."], "structure": {"cell": {"a": 4.21}, "sites": [["Th", "1a", 0, 0, 0], ["Ru", "3c", 0, 0.5, 0.5], ["C", "1b", 0.5, 0.5, 0.5]], "relaxed_in": "r²SCAN", "starting_structure": "a calculated one from the Materials Project"}, "values": {"plasma_frequency_eV": 4.75, "rms_fermi_velocity_1e5_m_per_s": 5.83, "resistivity_times_mean_free_path_1e-16_ohm_m2": 13.5}, "ground_state": {"method": "r²SCAN", "program": "dft", "energy_above_hull_meV_per_atom": 0, "magnetic_order": "none"}, "notes_on_the_results": {"notes": ["On their own k-mesh, these sums have 0.38 states per eV and atom at the Fermi level."]}, "run_times": {"this_property": ["r²SCAN single point with band energies, 3 runs (5 atoms, 686 k-points): from 7 s (bands at 56 k-points) to 13 s (bands at 320 k-points) on 4 vCPUs (AMD EPYC), summing to 28 s.", "BoltzTraP2, band interpolation and Boltzmann transport, 2 runs (5 atoms, 4 bands): 6 s (56 irreducible k-points) and 7 s (110 irreducible k-points) on 4 vCPUs (AMD EPYC).", "Together these used 2.7 vCPU-minutes."]}}